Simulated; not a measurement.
{"formula": "CaRhIr2Ga4", "space_group": "R-3m", "property": "Bader charges", "method": {"name": "r²SCAN, with Bader's analysis of the density", "program": "our DFT code", "known_error": "In our tests on over 100 crystals, our DFT code's and VASP's mean charges of an element differed by 0.01 e in the median, and by about 0.3 e at most, in perchlorates, where our DFT code's match a calculation with all the electrons."}, "notes": ["Sites are numbered by element in the order of the structure's list, and are given only where an element's atoms differ by 0.05 e or more.", "A Bader charge is not an oxidation state: in a salt it's usually smaller, and in an alloy it also counts how the atoms share the space.", "Our own script averages the atoms' charges, and gives any maximum of the density on a bond between two like atoms of a non-metal or metalloid to those atoms.", "Electrons between the atoms, as in an electride, count as an atom's unless the density has a maximum there.", "The values leave out spin–orbit coupling."], "values": {"mean_charges_e": {"Ca": 1.41, "Rh": -0.54, "Ir": -1.31, "Ga": 0.44}, "charges_of_unlike_sites_e": {"Ga1": 0.7, "Ga2": 0.17}, "mean_basin_volumes_Å3": {"Ca": 14.1, "Rh": 15.5, "Ir": 23.7, "Ga": 14.3}}, "structure": {"cell": {"a": 4.205, "c": 26.245}, "sites": [["Ca", "3a", 0, 0, 0], ["Rh", "3b", 0, 0, 0.5], ["Ir", "6c", 0, 0, 0.236], ["Ga", "6c", 0, 0, 0.1324], ["Ga", "6c", 0, 0, 0.4032]], "relaxed_in": "r²SCAN", "starting_structure": "a calculated one from the Alexandria database"}, "ground_state": {"method": "r²SCAN", "program": "our DFT code", "energy_above_hull_meV_per_atom": 52, "magnetic_order": "none"}, "run_times": {"this_property": ["Our DFT code, r²SCAN single point with Bader charges (8 atoms, 722 k-points): 46 s on 4 vCPUs (Intel Xeon)."]}}